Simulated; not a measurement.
{"formula": "CoScCl6", "space_group": "C2", "property": "band gap", "method": {"name": "HSE06, without phonons or spin–orbit coupling, but for the values that name the coupling", "program": "dft", "known_error": "In our tests on eight compounds of Cr, Fe, Co or Ni without moments, HSE06's gap was always wider than the measured one, by 0.5 to 2.3 eV, about as much as it lay above plain r²SCAN's."}, "notes": ["If this gap lies between the filled and the empty d levels of Co, HSE06 may overstate it, since in pyrite it sets such levels over 1 eV farther apart than GW does (Zhang and Jiang, 2021, Front. Chem. 9, 747972).", "Coordinates of k are in the reciprocal axes of the conventional cell."], "structure": {"cell": {"a": 6.061, "b": 10.476, "c": 6.095, "beta": 108.96}, "sites": [["Co", "2a", 0, 0, 0], ["Sc", "2a", 0, 0.667, 0], ["Cl", "4c", 0.2205, 0.8469, 0.2342], ["Cl", "4c", 0.2286, 0.0032, 0.7712], ["Cl", "4c", 0.2318, 0.15, 0.2319]], "relaxed_in": "r²SCAN+U+rVV10 (U = 2.3 eV on Co)", "starting_structure": "a calculated one from the Open Quantum Materials Database"}, "values": {"band_gap_eV": 3.42, "gap_type": "indirect", "valence_top_at": "zone-boundary point k = (0, 1, 0)", "conduction_bottom_at": "zone-boundary point k = (0, 1, 0.5)", "least_direct_gap_eV": 3.6, "least_direct_gap_at": "zone-boundary point k = (0, 1, 0)", "band_gap_with_spin_orbit_eV": 3.41}, "ground_state": {"method": "r²SCAN+U+rVV10", "program": "dft", "energy_above_hull_meV_per_atom": 69, "band_gap_eV": 2.32, "magnetic_order": "none"}, "notes_on_the_results": {"notes": ["The gap with spin–orbit coupling is HSE06's, less the 0.01 eV that the coupling takes from the gap in r²SCAN on this structure."]}, "run_times": {"this_property": ["HSE06 single point with band energies (8 atoms, 63 k-points, bands at 6 k-points): 22 s on 16 vCPUs (Intel Xeon).", "r²SCAN single point, 2 runs (8 atoms): 11 s (6×6×6 k-mesh) and 14 s (60 k-points) on 4 vCPUs.", "r²SCAN single point with band energies, 2 runs (8 atoms, 60 k-points): 12 s (bands at 48 k-points) and 50 s (bands at 115 k-points) on 4 vCPUs.", "r²SCAN+SOC single point with band energies (8 atoms, 60 k-points, with a search for the band edges over many further k-points): 23 s on 16 vCPUs (Intel Xeon).", "Together these used 18 vCPU-minutes.", "Of these, the runs added for a hybrid functional (methods run: HSE06) used 5.9 vCPU-minutes.", "Of these, the runs added for a study of the band edges with spin–orbit coupling (methods run: r²SCAN, r²SCAN+SOC) used 12 vCPU-minutes.", "A calculation may also rest on runs that weren't added for it."]}}